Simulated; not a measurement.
{"formula": "LiMg(NH3)2(BH4)3", "space_group": "P6_3/m", "property": "surface energy and band edges", "of": {"face": "(1 0 -1 0)", "termination": "2 H, with H at 0.10 Å beneath it as cut"}, "method": {"name": "r²SCAN on a slab, with HSE06 for the band edges that are marked so", "program": "dft", "known_error": "In our tests on ten faces, ionisation energies were on average 0.4 eV off in HSE06 and 0.8 in r²SCAN, and up to 1.1 and 1.7 too low (MgO), and seven faces' affinities 0.3 and 0.4 eV off on average, and up to 0.9 and 1.2; the surface energy is untested."}, "notes": ["The cut breaks 6.6 Mg–H (2.10 to 2.13 Å) bonds per nm², for the two new faces together.", "The slab is bare and stoichiometric. A learned potential (PET-OMat) chose its cut and starting positions, from which r²SCAN relaxed it, with its middle held. A reconstruction may have been missed.", "The remaining notes are on the crystal's structure and ground state.", "The gap in r²SCAN is typically 20 to 30% too narrow, by our tests."], "caution": "Some of these results are doubtful; see the notes after them.", "values": {"surface_energy_J_per_m2": 0.25, "ionisation_energy_eV": 6.4, "electron_affinity_eV": -0.59, "ionisation_energy_hse06_eV": 6.97, "electron_affinity_hse06_eV": -0.92, "tensile_surface_stress_averaged_over_directions_N_per_m": 0.2, "outer_atoms_move_out_from_slab_middle_A": {"H": 0.16}}, "structure": {"cell": {"a": 7.778, "c": 7.845}, "sites": [["Li", "2b", 0, 0, 0], ["Mg", "2c", "1/3", "2/3", 0.25], ["B", "6h", 0.0567, 0.3061, 0.25], ["N", "4f", "1/3", "2/3", 0.5205], ["H", "6h", 0.0313, 0.4496, 0.25], ["H", "6h", 0.1247, 0.7674, 0.25], ["H", "12i", 0.0221, 0.7881, 0.6216], ["H", "12i", 0.227, 0.6921, 0.5698]], "relaxed_in": "r²SCAN", "starting_structure": "a calculated one from the Open Quantum Materials Database", "slab": {"atoms": 150, "thickness_A": 20.2, "surface_cell": {"a": 7.78, "b": 7.84, "gamma": 90.0}}}, "ground_state": {"method": "r²SCAN", "program": "dft", "energy_above_hull_meV_per_atom": 0, "magnetic_order": "none"}, "notes_on_the_results": {"notes": ["The slab's lowest empty level lies 1.1 eV below the crystal's conduction band. It isn't counted as a state of the face, since it is bound by under 0.7 eV, if at all, and so probably spreads into the vacuum.", "The gap is wider than any in our tests, so the band edges may be off by more than in those.", "The remaining notes are on the crystal's structure and ground state.", "The crystal's relaxation began in space group P6_3 with 50 atoms in the primitive cell, and ended within 0.03 Å of the higher symmetry of space group P6_3/m."]}, "run_times": {"this_property": ["The learned potential PET-OMat, first guess at the structure, which DFT may not use (50 atoms): 19 s on 4 vCPUs (AMD EPYC).", "The learned potential PET-OMat, screening and relaxations of candidate slabs, 7 runs: from 7 s (at most 128 atoms) to 19 min (at most 200 atoms, 5 faces) on 16 vCPUs (AMD EPYC), summing to 53 min.", "r²SCAN relaxation in a fixed cell, 4 runs (cell with vacuum): from 45 s (100 atoms, 9 k-points, 8 steps) to 3.4 min (300 atoms, 6 k-points, 10 steps) on 16 vCPUs (AMD EPYC), summing to 8.1 min.", "r²SCAN single point, 20 runs: from 9 s (50 atoms, 28 k-points) to 4.9 min (250 atoms, 25 k-points, cell with vacuum) on 16 vCPUs (AMD EPYC), summing to 21 min.", "r²SCAN single point, 4 runs (50 atoms): from 14 s (36 k-points) to 37 s (48 k-points) on 4 vCPUs (AMD EPYC), summing to 1.7 min.", "r²SCAN single point with band energies, 2 runs (cell with vacuum): 42 s (150 atoms, 9 k-points, bands at 16 k-points) and 3.4 min (300 atoms, 6 k-points, bands at 17 k-points) on 16 vCPUs (AMD EPYC).", "r²SCAN single point with band energies (50 atoms, 3×3×3 k-mesh, bands at 1 k-point): 11 s on 4 vCPUs (AMD EPYC).", "HSE06 single point, 2 runs: 21 s (50 atoms, 3×3×3 k-mesh) and 45 s (100 atoms, 4 k-points, cell with vacuum) on 16 vCPUs (AMD EPYC).", "Together these used 23 vCPU-hours.", "These runs were for 8 cuts of its faces together."]}}